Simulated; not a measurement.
{"series": "The ions of Ru(O2CH)ₙ, in the gas", "what_changes": "the number of O2CH ligands, n", "about": "These values are gathered from the members' own records, and the series may have further members that aren't given here. A pair of members is compared in the methods that have both. The methods disagree on it if two put it in opposite orders, each by more than any stated margin, and it's otherwise too close to tell if one is within that margin. Signs are counted likewise. A percentage is null where the mean size is within the margin. Agreement between methods doesn't show that they're right.", "quantities": [{"quantity": "the vertical ionisation energy, in eV", "methods_and_checks": ["Single points in PySCF, in a triple-zeta basis with diffuse functions (quadruple zeta for CCSD(T)), on ωB97X-D3(BJ) structures, with a shared spin–orbit shift and, unless the value is vertical, zero-point energy. A member may never have been made. The check that follows covers only the members that are marked as within it. On 24 measured vertical ionisation energies of transition metals' compounds (d⁰ and d¹⁰ halides and oxides, metallocenes and two carbonyls), ωB97M-V is off by a mean of 0.22 eV (2.3%), which passes the limit of 5% that was set beforehand, as do its trends."], "members": [{"member": "Ru(O2CH)", "ωB97M-V": 8.3, "PBE0-D3(BJ)": 8.16, "r²SCAN-D4": 8.08, "B2GP-PLYP-D3(BJ)": 8.22, "CCSD(T)": 8.13}, {"member": "Ru(O2CH)2", "ωB97M-V": 8.9, "PBE0-D3(BJ)": 8.71, "r²SCAN-D4": 8.54, "B2GP-PLYP-D3(BJ)": 8.76, "CCSD(T)": 8.76}, {"member": "Ru(O2CH)3", "note": "ωB97M-V lies 0.33 eV outside the other functionals' range for this value, so the main value is unsure. In smaller compounds of transition metals where it did so, CCSD(T) usually lay towards the others.", "ωB97M-V": 9.38, "PBE0-D3(BJ)": 9.02, "r²SCAN-D4": 8.7, "B2GP-PLYP-D3(BJ)": 9.05}], "agreement": {"margin": 0.05, "all methods": {"on_each_member's_sign": {"agree": 3, "disagree": 0}, "on_each_pair's_order": {"agree": 3, "disagree": 0}}, "PBE0-D3(BJ) against ωB97M-V": {"on_each_member's_sign": {"agree": 3, "disagree": 0}, "on_each_pair's_order": {"agree": 3, "disagree": 0}, "mean_difference": -0.23, "mean_absolute_difference_as_percent_of_the_mean_size": 2.6, "mean_absolute_difference_in_changes_between_members_as_percent_of_their_mean_size": 20.4}, "r²SCAN-D4 against ωB97M-V": {"on_each_member's_sign": {"agree": 3, "disagree": 0}, "on_each_pair's_order": {"agree": 3, "disagree": 0}, "mean_difference": -0.42, "mean_absolute_difference_as_percent_of_the_mean_size": 4.7, "mean_absolute_difference_in_changes_between_members_as_percent_of_their_mean_size": 42.6}, "B2GP-PLYP-D3(BJ) against ωB97M-V": {"on_each_member's_sign": {"agree": 3, "disagree": 0}, "on_each_pair's_order": {"agree": 3, "disagree": 0}, "mean_difference": -0.183, "mean_absolute_difference_as_percent_of_the_mean_size": 2.1, "mean_absolute_difference_in_changes_between_members_as_percent_of_their_mean_size": 23.1}, "CCSD(T) against ωB97M-V": {"on_each_member's_sign": {"agree": 2, "disagree": 0}, "on_each_pair's_order": {"agree": 1, "disagree": 0}, "mean_difference": -0.155, "mean_absolute_difference_as_percent_of_the_mean_size": 1.8, "mean_absolute_difference_in_changes_between_members_as_percent_of_their_mean_size": 5.0}}}, {"quantity": "the adiabatic ionisation energy, in eV", "methods_and_checks": ["Single points in PySCF, in a triple-zeta basis with diffuse functions (quadruple zeta for CCSD(T)), on ωB97X-D3(BJ) structures, with a shared spin–orbit shift and, unless the value is vertical, zero-point energy. A member may never have been made. Each ion has the lowest form that any start reached. Other isomers weren't searched for, and may lie lower. The check that follows covers only the members that are marked as within it. On 23 measured adiabatic ionisation energies of transition metals' compounds (small oxides, carbonyls, Cp compounds and three monofluorides), ωB97M-V is off by a mean of 0.22 eV (2.9%), which passes the limit of 5% that was set beforehand, as do its trends."], "members": [{"member": "Ru(O2CH)", "ωB97M-V": 7.81, "PBE0-D3(BJ)": 7.78, "r²SCAN-D4": 7.7, "B2GP-PLYP-D3(BJ)": 7.87, "CCSD(T)": 7.79}, {"member": "Ru(O2CH)2", "ωB97M-V": 8.7, "PBE0-D3(BJ)": 8.52, "r²SCAN-D4": 8.39, "B2GP-PLYP-D3(BJ)": 8.58, "CCSD(T)": 8.57}, {"member": "Ru(O2CH)3", "ωB97M-V": 9.12, "PBE0-D3(BJ)": 8.81, "r²SCAN-D4": 8.54, "B2GP-PLYP-D3(BJ)": 8.85}], "agreement": {"margin": 0.05, "all methods": {"on_each_member's_sign": {"agree": 3, "disagree": 0}, "on_each_pair's_order": {"agree": 3, "disagree": 0}}, "PBE0-D3(BJ) against ωB97M-V": {"on_each_member's_sign": {"agree": 3, "disagree": 0}, "on_each_pair's_order": {"agree": 3, "disagree": 0}, "mean_difference": -0.173, "mean_absolute_difference_as_percent_of_the_mean_size": 2.0, "mean_absolute_difference_in_changes_between_members_as_percent_of_their_mean_size": 21.4}, "r²SCAN-D4 against ωB97M-V": {"on_each_member's_sign": {"agree": 3, "disagree": 0}, "on_each_pair's_order": {"agree": 3, "disagree": 0}, "mean_difference": -0.333, "mean_absolute_difference_as_percent_of_the_mean_size": 3.9, "mean_absolute_difference_in_changes_between_members_as_percent_of_their_mean_size": 35.9}, "B2GP-PLYP-D3(BJ) against ωB97M-V": {"on_each_member's_sign": {"agree": 3, "disagree": 0}, "on_each_pair's_order": {"agree": 3, "disagree": 0}, "mean_difference": -0.11, "mean_absolute_difference_as_percent_of_the_mean_size": 1.8, "mean_absolute_difference_in_changes_between_members_as_percent_of_their_mean_size": 25.2}, "CCSD(T) against ωB97M-V": {"on_each_member's_sign": {"agree": 2, "disagree": 0}, "on_each_pair's_order": {"agree": 1, "disagree": 0}, "mean_difference": -0.075, "mean_absolute_difference_as_percent_of_the_mean_size": 0.9, "mean_absolute_difference_in_changes_between_members_as_percent_of_their_mean_size": 12.4}}}, {"quantity": "the adiabatic electron affinity, in eV", "methods_and_checks": ["Single points in PySCF, in a triple-zeta basis with diffuse functions (quadruple zeta for CCSD(T)), on ωB97X-D3(BJ) structures, with a shared spin–orbit shift and, unless the value is vertical, zero-point energy. A member may never have been made. Each ion has the lowest form that any start reached. Other isomers weren't searched for, and may lie lower. The check that follows covers only the members that are marked as within it. On 36 measured adiabatic electron affinities of transition metals' compounds (mostly oxides and carbonyls, with only two halides), ωB97M-V is off by a mean of 0.20 eV (9.8%), which passes the limit of 12% that was set beforehand, as do its trends."], "members": [{"member": "Ru(O2CH)", "ωB97M-V": 0.95, "PBE0-D3(BJ)": 1.08, "r²SCAN-D4": 1.23, "B2GP-PLYP-D3(BJ)": 1.09, "CCSD(T)": 1.2}, {"member": "Ru(O2CH)2", "note": "The methods disagree on the spin of Ru(O2CH)2⁻: the quartet is lower in PBE0-D3(BJ) and B2GP-PLYP-D3(BJ), by up to 0.06 eV. The relaxed Ru(O2CH)2⁻ is taken as the doublet in every method.", "ωB97M-V": 1.43, "PBE0-D3(BJ)": 1.24, "r²SCAN-D4": 1.29, "B2GP-PLYP-D3(BJ)": 1.47, "CCSD(T)": 1.47}, {"member": "Ru(O2CH)3", "ωB97M-V": 2.42, "PBE0-D3(BJ)": 2.09, "r²SCAN-D4": 1.97, "B2GP-PLYP-D3(BJ)": 2.25}], "agreement": {"margin": 0.05, "all methods": {"on_each_member's_sign": {"agree": 3, "disagree": 0}, "on_each_pair's_order": {"agree": 3, "disagree": 0}}, "PBE0-D3(BJ) against ωB97M-V": {"on_each_member's_sign": {"agree": 3, "disagree": 0}, "on_each_pair's_order": {"agree": 3, "disagree": 0}, "mean_difference": -0.13, "mean_absolute_difference_as_percent_of_the_mean_size": 13.5, "mean_absolute_difference_in_changes_between_members_as_percent_of_their_mean_size": 31.3}, "r²SCAN-D4 against ωB97M-V": {"on_each_member's_sign": {"agree": 3, "disagree": 0}, "on_each_pair's_order": {"agree": 3, "disagree": 0}, "mean_difference": -0.103, "mean_absolute_difference_as_percent_of_the_mean_size": 18.1, "mean_absolute_difference_in_changes_between_members_as_percent_of_their_mean_size": 49.7}, "B2GP-PLYP-D3(BJ) against ωB97M-V": {"on_each_member's_sign": {"agree": 3, "disagree": 0}, "on_each_pair's_order": {"agree": 3, "disagree": 0}, "mean_difference": 0.00333, "mean_absolute_difference_as_percent_of_the_mean_size": 7.3, "mean_absolute_difference_in_changes_between_members_as_percent_of_their_mean_size": 21.1}, "CCSD(T) against ωB97M-V": {"on_each_member's_sign": {"agree": 2, "disagree": 0}, "on_each_pair's_order": {"agree": 1, "disagree": 0}, "mean_difference": 0.145, "mean_absolute_difference_as_percent_of_the_mean_size": 12.2, "mean_absolute_difference_in_changes_between_members_as_percent_of_their_mean_size": 43.7}}}, {"quantity": "the peak of the total cross section for ionisation by electrons, in Å²", "methods_and_checks": ["The binary-encounter-Bethe (BEB) model, on PySCF's Hartree–Fock orbitals with its threshold moved to DFT's ionisation energy, or on G₀W₀'s levels from ωB97X-D3(BJ). Both have core potentials beyond Ne. On 1 measured peak cross section of a transition metal's compound, BEB on Hartree–Fock's levels is off by 0.30 Å² (2.0%), but that is too few to judge."], "members": [{"member": "Ru(O2CH)", "BEB on Hartree–Fock's levels": 10.7, "BEB on G₀W₀'s levels": 12.6}, {"member": "Ru(O2CH)2", "BEB on Hartree–Fock's levels": 13.2, "BEB on G₀W₀'s levels": 16.1}, {"member": "Ru(O2CH)3", "BEB on Hartree–Fock's levels": 17.0, "BEB on G₀W₀'s levels": 20.8}], "agreement": {"BEB on G₀W₀'s levels against BEB on Hartree–Fock's levels": {"on_each_member's_sign": {"agree": 3, "disagree": 0}, "on_each_pair's_order": {"agree": 3, "disagree": 0}, "mean_difference": 2.87, "mean_absolute_difference_as_percent_of_the_mean_size": 21.0, "mean_absolute_difference_in_changes_between_members_as_percent_of_their_mean_size": 30.2}}}, {"quantity": "the mean static electronic polarisability, in Å³", "methods_and_checks": ["ωB97M-V without its VV10 term, in PySCF, with all electrons in x2c-TZVPPall and diffuse functions. The polarisability is the electronic part alone, from the dipole in small static fields. The check that follows covers only the members that are marked as within it. On 16 measured polarisabilities (of hydrides, halides, three metallocenes and OsO4), ωB97M-V is off by a mean of 0.31 Å³ (3.6%), which passes the limit of 6% that was set beforehand, as do its trends."], "members": [{"member": "Ru(O2CH)", "ωB97M-V": 7.44}, {"member": "Ru(O2CH)2", "ωB97M-V": 9.8}, {"member": "Ru(O2CH)3", "ωB97M-V": 12.8}]}]}